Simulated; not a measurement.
{"formula": "YMn2Ge2", "space_group": "I4/mmm", "property": "thermal expansion", "method": {"name": "the quasi-harmonic approximation to first order (Grüneisen's relation), by finite displacements in r²SCAN", "program": "The DFT code for the forces and stresses, with our own scripts for the phonons and their sums", "known_error": "In our test of r²SCAN on 24 metals, mostly elements, the mean coefficient near 300 K was typically 10% from the measured one, and nine in ten were within 27%, while along an axis r²SCAN and PBEsol differed by up to 7 × 10⁻⁶/K in seven metals, and by 17 in a layered one."}, "notes": ["The phonons are frozen waves at one special wavevector, in a supercell of 40 atoms, with the crystal pulled and pushed by up to 0.8%.", "The modes and the stiffness are kept as at 0 K, so above 300 K a real crystal's coefficient usually rises further than these do.", "The full quasi-harmonic approximation, which lets the crystal soften as it swells, is no surer than the first order. Here the full approximation takes each frequency as a straight line in the strain. In our test on seven cubic crystals, a fifth to a third of its rise over the first-order value came from that simplification.", "In our test, a finer set of wavevectors typically moved the Grüneisen parameter of a group of modes by under 0.1, but by up to 0.4, and its mean frequency by up to 6%.", "The listed modes are at the volume of 0 K, and their Grüneisen parameters are for pressure from all sides. A single mode's is less sure than a group's, above all at a low frequency.", "In a metal the axes are much less sure than their mean.", "Left out are defects, melting and other changes of phase, and any anharmonicity beyond the modes' shift with strain.", "The spins are held in their order of 0 K at every temperature, so the change of volume as that order is lost, as in Invar, is left out too, as is their heat capacity.", "Heat's excitation of an ion's low-lying d or f levels isn't calculated, so where such levels are unequally filled the axes can be far off.", "In our test of r²SCAN on magnetic metals, the mean coefficient was 1% too high for Fe, 18% too high for Co, 19% too low for Ni (against values from memory), and 2.4 times the measured one for Cr, which is near its Néel point.", "A mean coefficient is over the directions, and at one temperature unless a range is named. The bulk moduli are Reuss's bound. Those at 0 and 300 K are the static lattice's at those temperatures' volumes, so they have only the softening that comes from swelling. The modes are grouped by frequency, and their Grüneisen parameters are weighted by heat capacity. Those, the thermal pressures and any compliances are at the volume of 0 K with zero-point motion, and the mean coefficient is the thermal pressure over three times the modulus there.", "Wavevectors q are in the reciprocal axes of the conventional cell.", "The remaining notes are on the crystal's structure and ground state.", "r²SCAN can give a metal moments that are too large, or that the real one lacks, and can choose the wrong order.", "r²SCAN's large moments on Mn made several metals' volumes over 5% too large in our tests."], "caution": "Some of these results are doubtful; see the notes after them.", "structure": {"cell": {"a": 4.079, "c": 10.883}, "sites": [["Y", "2a", 0, 0, 0], ["Mn", "4d", 0, 0.5, 0.25], ["Ge", "4e", 0, 0, 0.3843]], "relaxed_in": "r²SCAN", "starting_structure": "a calculated one from the Materials Project"}, "values": {"mean_linear_expansion_at_300_K_1e-6_per_K": 13.4, "expansion_by_axis_at_300_K_1e-6_per_K": {"a": 12.9, "b": 12.9, "c": 14.6}, "thermal_pressure_by_axis_at_300_K_MPa_per_K": {"a": 3.3, "b": 3.3, "c": 3.5}, "compliances_at_0_K_per_TPa": {"S11 + S12": 6.02, "S13": -1.95, "S33": 7.82}, "mean_linear_expansion_by_temperature_1e-6_per_K": {"100 K": 9.1, "200 K": 12.6, "300 K": 13.4, "400 K": 13.7, "500 K": 13.8, "700 K": 13.9, "1000 K": 13.8, "1300 K": null}, "mean_linear_expansion_from_300_to_1000_K_1e-6_per_K": 13.8, "fully_quasi_harmonic_expansion_at_300_K_1e-6_per_K": 14.3, "electrons_part_of_expansion_1e-6_per_K": -0.1, "mean_gruneisen_parameter_at_300_K": 1.53, "mean_frequency_by_third_of_the_modes_cm-1": {"lowest": 99, "middle": 161, "highest": 239}, "gruneisen_parameter_by_third_of_the_modes": {"lowest": 1.7, "middle": 1.4, "highest": 1.6}, "part_of_mean_expansion_by_third_of_the_modes_1e-6_per_K": {"lowest": 5.1, "middle": 4.2, "highest": 4.3}, "thermal_pressure_at_300_K_MPa_per_K": 3.3, "zero_point_swelling_percent_of_volume": 0.51, "volume_at_300_K_Å3_per_atom": 18.35, "density_at_300_K_g_per_cm3": 6.23, "static_bulk_modulus_GPa": 84, "bulk_modulus_at_0_K_GPa": 83, "bulk_modulus_at_300_K_GPa": 80, "heat_capacity_at_constant_pressure_at_300_K_J_per_K_mol_atoms": 24.3, "specific_heat_at_300_K_J_per_g_K": 0.353, "electrons_part_of_heat_capacity_J_per_K_mol_atoms": 0.3, "calculated_wavevectors": [{"at": "q = (1/2, 0, 1/2)", "modes_as_cm-1_and_gruneisen_parameter": [[86, 0.9], [86, 1.8], [89, 1.0], [93, 1.4], [95, 1.4], [95, 1.5], [101, 2.0], [107, 1.8], [116, 2.6], [120, 2.4], [121, 1.9], [122, 1.9], [143, 1.0], [147, 1.1], [148, 1.5], [151, 1.3], [168, 1.3], [176, 1.34], [213, 1.61], [215, 1.59], [216, 1.64], [219, 1.57], [234, 1.51], [234, 1.46], [239, 1.5], [244, 1.5], [244, 1.41], [246, 1.47], [250, 1.77], [262, 1.78]]}]}, "measured": ["Measured: density 6.63 g/cm³ (ThCr2Si2 type, powder, 293 K, from lattice constants, neutron diffraction)."], "ground_state": {"method": "r²SCAN", "program": "dft", "energy_above_hull_meV_per_atom": 0, "magnetic_order": "antiferromagnetic"}, "notes_on_the_results": {"notes": ["The wavevectors were chosen by the learned potential PET-OMat, which gives 13.5 × 10⁻⁶/K for the mean coefficient at 300 K, on a structure that the potential relaxed and DFT didn't. In our tests such a set typically missed a denser one's mean coefficient by 1%, and one time in ten by 4%, and an axis by three times as much.", "By 1300 K its length along an axis has changed by over 1.7%, beyond which this first-order theory isn't trusted. At face value, and if the crystal stays solid, its mean coefficient is 13.7 × 10⁻⁶/K at 1300 K, which isn't counted as a result.", "No mode at these wavevectors has a negative Grüneisen parameter.", "In DFT the crystal has no imaginary mode at the wavevectors that were calculated for these numbers, near the volume that zero-point motion gives it. The electrons are smeared by 0.25 eV, which can hide an instability that comes from states near the Fermi level. The crystal is stable throughout the zone in the learned potential PET-OMat, on a structure that the potential relaxed and DFT didn't.", "The modes are counted in a larger cell than the crystal's primitive one, so each listed wavevector also has those that are folded onto it.", "A separate calculation of its harmonic spectrum, by frozen waves, found no imaginary mode at its own wavevectors.", "The remaining notes are on the crystal's structure and ground state.", "In its magnetic order, a distortion shifts atoms by up to 0.03 Å, which is averaged out in the structure that is given."]}, "run_times": {"this_property": ["The learned potential PET-OMat, relaxation, and quasi-harmonic phonons in supercells (10-atom unit cell): 68 s on 4 vCPUs (AMD EPYC).", "r²SCAN single point, 40 runs (spin-polarised): from 18 s (20 atoms, 162 k-points, 529 eV cutoff) to 4.6 min (40 atoms, 36 k-points, 528 eV cutoff) on 16 vCPUs, summing to 78 min.", "Together these used 21 vCPU-hours."]}}